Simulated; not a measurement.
{"formula": "Sr2PtIrN2", "space_group": "Pmmm", "property": "Bader charges", "method": {"name": "r²SCAN, with Bader's analysis of the density", "program": "our DFT code", "known_error": "In our tests on over 100 crystals, our DFT code's and VASP's mean charges of an element differed by 0.01 e in the median, and by about 0.3 e at most, in perchlorates, where our DFT code's match a calculation with all the electrons."}, "notes": ["Sites are numbered by element in the order of the structure's list, and are given only where an element's atoms differ by 0.05 e or more.", "A Bader charge is not an oxidation state: in a salt it's usually smaller, and in an alloy it also counts how the atoms share the space.", "Our own script averages the atoms' charges, and gives any maximum of the density on a bond between two like atoms of a non-metal or metalloid to those atoms.", "Electrons between the atoms, as in an electride, count as an atom's unless the density has a maximum there.", "The values leave out spin–orbit coupling."], "values": {"mean_charges_e": {"Sr": 1.47, "Pt": -0.15, "Ir": -0.21, "N": -1.29}, "charges_of_unlike_sites_e": {"N1": -1.27, "N2": -1.32}, "mean_basin_volumes_Å3": {"Sr": 17.3, "Pt": 25.8, "Ir": 26.4, "N": 12.6}}, "structure": {"cell": {"a": 3.757, "b": 3.818, "c": 7.815}, "sites": [["Sr", "2q", 0, 0, 0.2522], ["Pt", "1f", 0.5, 0.5, 0], ["Ir", "1h", 0.5, 0.5, 0.5], ["N", "1b", 0.5, 0, 0], ["N", "1g", 0, 0.5, 0.5]], "relaxed_in": "r²SCAN", "starting_structure": "a calculated one from the Open Quantum Materials Database"}, "ground_state": {"method": "r²SCAN", "program": "our DFT code", "energy_above_hull_meV_per_atom": 0, "magnetic_order": "none"}, "run_times": {"this_property": ["Our DFT code, r²SCAN single point with Bader charges (6 atoms, 800 k-points): 19 s on 4 vCPUs (AMD EPYC)."]}}